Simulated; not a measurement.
{"formula": "Na2AgCaBr5", "space_group": "Cmc2_1", "property": "orbital make-up of the electronic states", "method": {"name": "r²SCAN+rVV10, with Löwdin's projections of the states", "program": "our DFT code", "known_error": "In our tests on 61 crystals, our DFT code and VASP agreed within 0.05 eV on a centre and 1 point on a share nine times in ten, but another choice of orbitals often changes a share by 10 to 60% of itself, and typically moves a centre by 0.1 eV, or by 0.3 for an early metal's d and 0.7 for a metal's p."}, "notes": ["Our DFT code projects the states on free atoms' orbitals, made orthogonal by Löwdin's method, and our own script averages over energy, so counts and shares are approximate.", "A shell's centre is the mean energy of the middle 80% of its filled states, over all its element's atoms, and its marks are the means around their 10% and 90% points. Its count includes its share of the bonds, so a formally empty shell has one too.", "Energies are from the valence-band top, and states are counted down to −12 eV, or −17 for Br 4p. A shell may have gaps between its marks, so its centre is a mean and needn't be a level. Weight in a distant band can pull a mark far out, and the centre too.", "The shares of the highest filled and the lowest empty state are means over any states that are degenerate with them. Those within 0.3 eV can differ, since a flatter band nearby can outweigh that state.", "The empty d shell of Ca is projected on for the shares, and not for the counts.", "The d shell of Ca is wide enough to take in part of the neighbours' states, so its weight in the filled states can be too high.", "These states are calculated without spin–orbit coupling, which would split Br 4p.", "The remaining notes are on the crystal's structure and ground state.", "r²SCAN+rVV10 puts Cu's and Ag's filled d levels too high, so such a compound's gap is typically 1 to 2 eV too narrow, and can close."], "caution": "Some of these results are doubtful; see the notes after them.", "structure": {"cell": {"a": 4.168, "b": 17.702, "c": 14.175}, "sites": [["Na", "4a", 0, 0.0722, 0], ["Na", "4a", 0, 0.1012, 0.3018], ["Ag", "4a", 0, 0.4243, 0.2148], ["Ca", "4a", 0, 0.2411, 0.612], ["Br", "4a", 0, 0.0808, 0.5909], ["Br", "4a", 0, 0.2381, 0.9763], ["Br", "4a", 0, 0.2676, 0.254], ["Br", "4a", 0, 0.4006, 0.6473], ["Br", "4a", 0, 0.4953, 0.3785]], "relaxed_in": "r²SCAN+rVV10", "starting_structure": "a calculated one from the Alexandria database"}, "values": {"filled_shells": {"Ag 4d": {"electrons_per_atom": 9.9, "centre_eV": -1.94, "lower_mark_eV": -3.2, "upper_mark_eV": -0.4}, "Br 4p": {"electrons_per_atom": 5.7, "centre_eV": -1.94, "lower_mark_eV": -3.2, "upper_mark_eV": -0.7}}, "shares_within_0.3_eV_of_the_valence_band_top_percent": {"Br 4p": 59, "Ag 4d": 39, "Ca 3d": 1, "the rest": 2}, "shares_within_0.3_eV_of_the_conduction_band_bottom_percent": {"Br 4p": 8, "the rest": 91}, "shares_of_the_highest_filled_state_percent": {"Br 4p": 63, "Ag 4d": 36, "Ca 3d": 1}, "shares_of_the_lowest_empty_state_percent": {"Br 4p": 5, "the rest": 94}}, "ground_state": {"method": "r²SCAN+rVV10", "program": "our DFT code", "energy_above_hull_meV_per_atom": 47, "magnetic_order": "none"}, "notes_on_the_results": {"notes": ["The rest of the states lies in shells that aren't named, such as most elements' outer s, or in no orbital, as between the atoms. At the conduction-band bottom it is so large that the named shells are a poor description. Most metals' empty p shells aren't projected on, so their neighbours' counts and shares take in part of that weight.", "The remaining notes are on the crystal's structure and ground state.", "The crystal's relaxation moved far from the starting structure."]}, "run_times": {"this_property": ["Our DFT code, r²SCAN+rVV10 single point with density of states, 2 runs (18 atoms, 108 k-points, 784-point k-mesh for the density of states): 2.4 min each on 16 vCPUs (Intel Xeon).", "Of these, the runs added for the analysis of the shells (methods run: r²SCAN+rVV10) used 39 vCPU-minutes.", "Of these, the runs added for the analysis of the band edges (methods run: r²SCAN+rVV10) used 39 vCPU-minutes.", "A calculation may also rest on runs that weren't added for it."]}}